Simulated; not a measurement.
{"formula": "RbPu4O12", "space_group": "P-1", "property": "relaxed structure and formation energy", "method": {"name": "r²SCAN+U (U = 1 eV on Pu)", "program": "dft", "known_error": "On 18 oxides and halides of Np and Pu in our tests, each left out of the fit of its elements' energies, it missed measured formation enthalpies by 0.04 eV per atom on average, but, partly against estimated enthalpies, it put some halides 0.05 to 0.27 too low."}, "notes": ["A learned potential took the relaxation's first steps, and DFT finished it. No distortion of lower symmetry was looked for, except any that an order of spins or orbitals brings, so the crystal may be unstable against one.", "The values with spin–orbit coupling rest on a further run, with no atom moved and the spins started along c. All the others leave it out.", "The hull is built from a list of measured and predicted phases of these elements, in the same method. Most of those were relaxed by a learned potential and then loosely by DFT, which in a few left the potential's cell as it was.", "The energies of the metals with a U, and of O₂, F₂ and Cl₂, each have a shift that is fitted to measured formation enthalpies.", "The density takes Pu's mass number as 244.", "A label such as Pu1 counts that element's sites, in the structure's order.", "The formation energy is relative to bcc Rb, Pu's fitted energy and O₂'s fitted energy.", "Our list of phases has no other structure of this formula, so none was compared.", "The moments on plutonium are the spins alone, without the orbital moment, which opposes the spin and is usually as large or larger. The real moments on plutonium, and their order, may be quite different, or they may vanish.", "Plutonium has no stable isotope, so this crystal is radioactive.", "The formation energy isn't corrected for spin–orbit coupling.", "In our tests on NpO₂ and PuO₂, the gap in r²SCAN+U was 0.9 to 1.4 eV too narrow (against the measured gaps in McCleskey et al., J. Appl. Phys. 113, 013515, 2013).", "With spin–orbit coupling a gap in r²SCAN+U is usually too narrow, so it needn't be nearer the real one than the gap without.", "r²SCAN+U can choose the wrong magnetic order, or give one to a crystal that really has none.", "With a U, an order of the f orbitals can distort a crystal far more than it really does."], "caution": "Some of these results are doubtful; see the notes after them.", "values": {"formation_energy_eV_per_atom": -2.585, "energy_above_hull_meV_per_atom": 159, "band_gap_eV": 1.19, "density_g_per_cm3": 6.83, "volume_Å3_per_atom": 17.92, "magnetic_order": "ferrimagnetic", "kind_of_order_is_decided_in_this_method": false, "net_moment_μB_per_formula_unit": 7.0, "band_gap_with_spin_orbit_eV": 0.87, "dimensions_of_bonding": 3, "is_polar": false, "nearest_neighbours_Å": {"Pu–O": 1.83, "Rb–O": 2.91}, "neighbours": {"Rb": "12 O at 2.91 to 3.02 Å [RbO₁₂ cuboctahedron]", "Pu1 and Pu4": "6 O (2 at 1.83 to 1.85 and 4 at 2.32 to 2.38 Å, the nearest two 180° apart) [PuO₆ octahedron, uneven bonds, angles 84 to 96°]", "Pu2": "6 O (2 at 1.92, 2 at 1.96 and 2 at 2.43 Å) [PuO₆ octahedron, uneven bonds]", "Pu3": "6 O (4 at 1.89 and 2 at 2.27 Å) [PuO₆ octahedron, uneven bonds]", "O1, O2, O3, O4, O5 and O6": "2 Pu (1 at 1.83 to 1.96 and 1 at 2.27 to 2.43 Å) (173 to 179° apart) and 1 Rb at 2.91 to 3.02 Å"}, "shortest_distances_of_other_pairs_Å": {"Rb–Pu": 3.62}, "lowest_mixture_of_other_formulas": [{"formula": "PuO2", "space_group": "Fm-3m", "share_of_atoms": 0.529, "formation_energy_eV_per_atom": -3.613, "structure_is_from": "the Materials Project"}, {"formula": "Rb2Pu2O7", "space_group": "P-1", "share_of_atoms": 0.324, "formation_energy_eV_per_atom": -2.572, "structure_is_by_analogy": true}, {"formula": "O2", "share_of_atoms": 0.147}], "energy_above_that_mixture_meV_per_atom": 159}, "structure": {"cell": {"a": 7.243, "b": 7.322, "c": 7.37, "alpha": 109.65, "beta": 108.67, "gamma": 109.05}, "sites": [["Rb", "1a", 0, 0, 0], ["Pu", "1b", 0, 0, 0.5], ["Pu", "1c", 0, 0.5, 0], ["Pu", "1d", 0.5, 0, 0], ["Pu", "1h", 0.5, 0.5, 0.5], ["O", "2i", 0.0155, 0.2739, 0.7888], ["O", "2i", 0.212, 0.2095, 0.4842], ["O", "2i", 0.2218, 0.7271, 0.9854], ["O", "2i", 0.279, 0.0074, 0.7851], ["O", "2i", 0.2835, 0.4983, 0.2856], ["O", "2i", 0.4852, 0.2097, 0.2226]], "relaxed_in": "r²SCAN+U (U = 1 eV on Pu)", "before_relaxation": {"source": "a calculated one from the Alexandria database", "left_out_as_compressed": true, "compared_with": "the relaxed cell, which is over 3% larger"}}, "notes_on_the_results": {"notes": ["The crystal's relaxation began in space group Im-3m with 17 atoms in the primitive cell, and didn't keep that symmetry.", "Through its 6 O, each Pu shares corners with 6 Pu (Pu–O–Pu 173 to 179°). That count leaves out Rb.", "The magnetic order is undecided, since the lowest states are too close to rank with confidence.", "Occupations of the f shells' natural orbitals, out of 1 for each spin, with U = 1 eV on Pu: Pu4, majority 0.99, 0.98 × 2, 0.60, 0.28, 0.27, 0.06 and minority 0.42, 0.18 × 2, 0.05, 0.03, 0.02, 0.00; Pu1, majority 0.99, 0.98 × 2, 0.59, 0.27, 0.26, 0.07 and minority 0.39, 0.17 × 2, 0.06, 0.04, 0.02, 0.00; Pu3, majority 0.99, 0.55 × 2, 0.32, 0.26, 0.21 × 2 and minority 0.45, 0.44, 0.26, 0.23 × 2, 0.22, 0.00; Pu2, majority 0.99, 0.98, 0.53, 0.48, 0.29, 0.19, 0.17 and minority 0.38, 0.32, 0.19, 0.15, 0.13, 0.10, 0.00. These 5f orbitals are found without spin–orbit coupling, which would mix them, so the real states are combinations of them.", "The electrons with a U may settle in several states, and this is the lowest that a search found in this cell. The orbitals with a U have less symmetry than the starting structure, and the atoms were free to follow.", "Whether the band gap is direct is left open, since the calculated cell is nearly 4 copies of a smaller one, whose bands it folds together."]}, "run_times": {"relaxation_and_ground_state": ["The learned potential PET-OMat, first guess at the structure, which DFT may not use (17 atoms): 10 s on 4 vCPUs (Intel Xeon).", "r²SCAN+U single point, 18 runs (17 atoms): from 11 s (4×4×4 k-mesh, light settings) to 80 s (28 k-points, spin-polarised) on 4 vCPUs (AMD EPYC), summing to 13 min.", "r²SCAN+U single point, 64 runs (spin-polarised): from 20 s (17 atoms, 36 k-points, light settings) to 25 min (34 atoms, 80 k-points) on 16 vCPUs, summing to 3.5 h.", "r²SCAN+U single point (34 atoms, 80 k-points, spin-polarised): 7.9 min on 32 vCPUs (AMD EPYC).", "r²SCAN+U search for the lowest filling of the orbitals, 4 runs (spin-polarised, light settings): from 1.7 min (17 atoms, 8 k-points) to 8.6 min (34 atoms, 4 k-points) on 4 vCPUs (AMD EPYC), summing to 18 min.", "r²SCAN+U relaxation, 5 runs (spin-polarised): from 2.7 min (17 atoms, 4×4×4 k-mesh, 10 steps) to 46 min (34 atoms, 16 k-points, 13 steps) on 16 vCPUs, summing to 1.9 h.", "r²SCAN+U relaxation, 6 runs (34 atoms, spin-polarised): from 13 min (80 k-points, 2 steps) to 32 min (36 k-points, 16 steps) on 32 vCPUs (AMD EPYC), summing to 2.3 h.", "r²SCAN+U relaxation, with its SCF unconverged, 8 runs (spin-polarised): from 2.3 min (17 atoms, 4×4×4 k-mesh) to 15 min (34 atoms, 80 k-points) on 16 vCPUs (Intel Xeon), summing to 61 min.", "r²SCAN+U single point, with its SCF unconverged (34 atoms, 80 k-points, spin-polarised): 15 min on 16 vCPUs (Intel Xeon).", "r²SCAN+U single point with band energies, 3 runs (17 atoms, spin-polarised): from 32 s (3×3×3 k-mesh, bands at 16 k-points) to 1.9 min (5×5×5 k-mesh, bands at 156 k-points) on 16 vCPUs (Intel Xeon), summing to 4.1 min.", "r²SCAN+U+SOC single point with band energies, 2 runs (17 atoms, 3×3×3 k-mesh): 3.4 min (bands at 16 k-points) and 19 min (with a search for the band edges over many further k-points) on 16 vCPUs (Intel Xeon).", "Together these used 192 vCPU-hours."]}}